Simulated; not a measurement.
{"formula": "RuSb2", "space_group": "Pnnm", "property": "relaxed structure and ground state", "method": {"name": "r²SCAN+rVV10", "program": "dft", "spin_orbit_shift_from": {"band gap": "r²SCAN+rVV10+SOC", "formation energy": "r²SCAN+rVV10+SOC"}, "in_general": "The crystal is relaxed with density functional theory in a plane-wave PAW code, using r²SCAN+rVV10, with spin. That is r²SCAN, a meta-GGA functional, with the nonlocal rVV10 term for dispersion forces. DFT starts from a learned potential's guess (PET-MAD or PET-OMat) where that lies near the starting structure, and from the starting structure too where the guess goes far. A few collinear magnetic orders are tried wherever a moment survives, and the relaxation keeps the starting symmetry unless such an order lowers it. All this is at 0 K, for perfectly ordered crystals, without zero-point energy, spin–orbit coupling or a Hubbard U."}, "structure": {"cell": {"a": 5.964, "b": 6.693, "c": 3.197}, "sites": [["Ru", "2a", 0, 0, 0], ["Sb", "4g", 0.1821, 0.3587, 0]], "relaxed_in": "r²SCAN+rVV10", "starting_structure": "a measured one from the Crystallography Open Database", "before_relaxation": {"space_group": "Pnnm", "cell": {"a": 5.951, "b": 6.674, "c": 3.179}, "sites": [["Ru", "2a", 0, 0, 0], ["Sb", "4g", 0.1812, 0.359, 0]]}}, "values": {"volume_Å3_per_atom": 21.27, "density_g_per_cm3": 8.97, "formation_energy_eV_per_atom": -0.296, "cohesive_energy_eV_per_atom": 4.39, "band_gap_eV": 0.15, "least_direct_gap_eV": 0.6, "formation_energy_with_spin_orbit_eV_per_atom": -0.294, "band_gap_with_spin_orbit_eV": 0.17, "magnetic_order": "none"}, "measured": ["Measured at an unlisted temperature: a = 5.951 Å, b = 6.674 Å and c = 3.179 Å (Acta Chemica Scandinavica A 31, 253, 1977; COD 9009915). The relaxed volume is 1.1% larger. In the measured cell, the relaxed fractional coordinates put every atom within 0.01 Å of its measured place."], "notes_on_the_results": {"notes": ["Relaxed RuSb₂: space group Pnnm, 6 atoms in the primitive cell, 21.27 Å³ per atom, 8.97 g/cm³", "Neighbours: Ru has 6 Sb (2 at 2.63 and 4 at 2.65 Å) and 2 Ru at 3.20 Å. Sb has 3 Ru (1 at 2.63 and 2 at 2.65 Å) and 3 Sb (1 at 2.88 and 2 at 3.20 Å).", "Formation energy: −0.296 eV per atom, from hcp Ru (space group P6_3/mmc) and rhombohedral Sb (space group R-3m).", "Magnetism: no moments survive from a start with parallel spins.", "Band gap (r²SCAN+rVV10): 0.15 eV, indirect, from the zone-boundary point k = (0.5, 0.5, 0.5) to a point near k = (0, 0, 0.28). The least direct gap is 0.60 eV, at a point near k = (0, 0.3, 0.27). Here k is in the reciprocal axes of the conventional cell.", "Band gap in r²SCAN+rVV10, with spin–orbit coupling: 0.17 eV, against 0.15 eV without it. With it the least direct gap is 0.61 eV.", "In r²SCAN+rVV10 the coupling raises the formation energy by 0.002 eV per atom, to −0.294."]}, "run_times": {"this_calculation": ["r²SCAN+rVV10 single point, 4 runs (6 atoms): from 5 s (108 k-points) to 20 s (320 k-points) on 4 vCPUs, summing to 52 s.", "r²SCAN+rVV10 relaxation (6 atoms, 160 k-points, 6 steps): 42 s on 4 vCPUs (AMD EPYC).", "r²SCAN+rVV10 single point with band energies, 2 runs (6 atoms, 168 k-points): 8 s (bands at 25 k-points) and 14 s (bands at 167 k-points) on 4 vCPUs (AMD EPYC).", "r²SCAN+rVV10+SOC single point with band energies (6 atoms, 108 k-points, bands at 15 k-points): 11 s on 16 vCPUs (AMD EPYC).", "Together these used 11 vCPU-minutes."]}}